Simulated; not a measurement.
{"formula": "Rb2TiBr6", "space_group": "Fm-3m", "property": "Seebeck coefficient against doping and temperature", "of": {"carriers": "electrons"}, "method": {"name": "Boltzmann equation at a constant relaxation time, on r²SCAN's bands with spin–orbit coupling and without rVV10", "program": "The DFT code and BoltzTraP2 26.3.1", "known_error": "In our only tests with gaps over 1 eV in r²SCAN, on three oxides and TiCoSb, whose gaps reach 2.2 eV, it fell short of all 14 measured coefficients, typically by a third."}, "notes": ["BoltzTraP2 interpolated the bands from 37 k-points that symmetry leaves distinct, and misses further points near the edges by about 1 meV.", "Each mass is that of one parabolic band with as many electrons and the same conductivity or Seebeck coefficient.", "While one sign of carrier conducts, the coefficient depends on how the relaxation time changes with energy, and not on its length. The second set of values has scattering in proportion to the density of states, which in doped crystals missed measurements by more, nearly always falling short, and sometimes had the wrong sign.", "Doping only moves the Fermi level in the static crystal's bands, which is crude at 10²¹ per cm³. Phonon drag and polarons are left out, and whether the crystal can be so doped or so heated isn't calculated.", "The remaining notes are on the crystal's structure and ground state.", "The gap of a halide in r²SCAN+rVV10 is typically 25 to 35% too narrow, by our tests."], "caution": "Some of these results are doubtful; see the notes after them.", "structure": {"cell": {"a": 10.394}, "sites": [["Rb", "8c", 0.25, 0.25, 0.25], ["Ti", "4a", 0, 0, 0], ["Br", "24e", 0.2416, 0, 0]], "relaxed_in": "r²SCAN+rVV10", "starting_structure": "a calculated one from the Materials Cloud three-dimensional crystals database, as copied in the data set Massive Atomic Diversity"}, "values": {"net_doping_per_cm3": [1e+18, 1e+19, 1e+20, 1e+21], "seebeck_coefficient_microvolt_per_K": {"300 K": [-734, -536, -338, -144], "600 K": [-791, -593, -394, -196], "900 K": [-803, -620, -422, -223]}, "seebeck_coefficient_with_scattering_by_density_of_states_microvolt_per_K": {"300 K": [-688, -490, -294, -110], "600 K": [-761, -562, -364, -168], "900 K": [-754, -599, -401, -203]}, "conductivity_over_relaxation_time_1e18_per_ohm_m_s": {"300 K": [0.0098, 0.098, 0.96, 8.5], "600 K": [0.0062, 0.062, 0.61, 5.5], "900 K": [0.0044, 0.043, 0.43, 4.0]}, "undoped_seebeck_coefficient_microvolt_per_K": {"900 K": 566}, "undoped_seebeck_coefficient_with_scattering_by_density_of_states_microvolt_per_K": {"900 K": 797}, "undoped_conductivity_over_relaxation_time_1e18_per_ohm_m_s": {"900 K": 0.00091}, "undoped_carriers_of_each_sign_per_cm3": {"900 K": 4.7e+16}, "fermi_level_above_the_conduction_band_bottom_eV": {"300 K": [-0.16, -0.1, -0.04, 0.03], "600 K": [-0.39, -0.27, -0.15, -0.02], "900 K": [-0.62, -0.45, -0.27, -0.08]}, "conductivity_mass_in_electron_masses": {"300 K": [2.9, 2.9, 2.9, 3.3], "600 K": [4.6, 4.6, 4.6, 5.1], "900 K": [6.5, 6.5, 6.5, 7.1]}, "seebeck_mass_in_electron_masses": {"300 K": [6.4, 6.4, 6.4, 5.8], "600 K": [5.0, 5.0, 5.0, 4.6], "900 K": [4.2, 4.1, 4.1, 3.9]}, "highest_power_factor_over_relaxation_time_1e10_W_per_m_K2_s": {"300 K": 19, "600 K": 21, "900 K": 20}, "doping_at_that_power_factor_per_cm3": {"300 K": 6e+20, "600 K": 1e+21, "900 K": 1e+21}, "seebeck_coefficient_at_that_power_factor_microvolt_per_K": {"300 K": -182, "600 K": -196, "900 K": -223}, "gap_of_these_bands_eV": 1.62}, "ground_state": {"method": "r²SCAN+rVV10", "program": "dft", "energy_above_hull_meV_per_atom": 0, "magnetic_order": "none"}, "notes_on_the_results": {"notes": ["The undoped crystal's own electrons and holes change the coefficient by 10 μV/K or more up to 10¹⁸ per cm³ at 900 K, and the second set's often at heavier doping and lower temperature too. Those values hang on the gap, and on giving electrons and holes the same relaxation time. r²SCAN usually makes a gap too narrow. HSE06 gives these bands a gap of 2.51 eV.", "The bands have a gap of 1.62 eV, against a gap of 1.70 eV without spin–orbit coupling.", "Within 0.3 eV of their bottom, the conduction bands have minima at X (3 valleys), at Γ (one valley, 0.03 eV higher) and at Γ (one valley, 0.07 eV higher). Valleys with a barrier of under 15 meV between them count as one.", "The undoped values hang on the gap, and the coefficient above all on the assumption that electrons and holes have the same relaxation time. At 900 K they hold only for a perfect crystal, since a real one's defects can outnumber so few carriers. At 900 K the coefficient can be tens of μV/K off, since the sums count no state over 18 kT from the Fermi level. At 300 and 600 K the gap is too wide for the sums to give them.", "The highest power factor is sought among the dopings of 10¹⁷ to 10²¹ per cm³ that give the coefficient the carriers' own sign, and leave the Fermi level within 0.5 eV of the gap. At 600 and 900 K it is still rising at one of those limits."]}, "run_times": {"this_property": ["r²SCAN single point, 2 runs (9 atoms): 5 s (3×3×3 k-mesh) and 6 s (5×5×5 k-mesh) on 4 vCPUs (AMD EPYC).", "r²SCAN single point with band energies, 2 runs (9 atoms, 3×3×3 k-mesh): 6 s (bands at 6 k-points) and 7 s (bands at 21 k-points) on 4 vCPUs (AMD EPYC).", "r²SCAN+SOC single point with band energies, 2 runs (9 atoms, 3×3×3 k-mesh): 8 s (bands at 2 k-points) and 13 s (bands at 10 k-points) on 4 vCPUs (AMD EPYC).", "r²SCAN+SOC single point with band energies (9 atoms, 3×3×3 k-mesh, bands at 49 k-points): 13 s on 16 vCPUs (AMD EPYC).", "BoltzTraP2, band interpolation and Boltzmann transport (9 atoms, 12 bands, 37 irreducible k-points): 4 s on 4 vCPUs (Intel Xeon).", "BoltzTraP2, band interpolation and search for valleys (9 atoms, 12 bands, 37 irreducible k-points): 2 s on 4 vCPUs (Intel Xeon).", "Together these used 6.9 vCPU-minutes."]}}